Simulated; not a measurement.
{"formula": "NdAlGe", "space_group": "I4_1md", "property": "relaxed structure and ground state", "method": {"name": "PBE0", "program": "our DFT code", "in_general": "The crystal is relaxed with density functional theory in our DFT code, a plane-wave PAW code, using PBE0, a hybrid functional with a quarter of exact exchange, with spin. DFT starts from a learned potential's guess (PET-MAD or PET-OMat) where that lies near the starting structure, and from the starting structure too where the guess goes far. A few collinear magnetic orders are tried wherever a moment survives, and the relaxation keeps the starting symmetry unless such an order lowers it. All this is at 0 K, for perfectly ordered crystals, without zero-point energy, spin–orbit coupling, a Hubbard U or long-range dispersion forces. Here r²SCAN relaxes each crystal first and searches its magnetic orders. PBE0 then relaxes it again on a coarser k-mesh, and its energy is corrected to the usual mesh by the change that r²SCAN shows between the two. In HSE06, where we tested it, that leaves an error of about 2 meV per atom in an insulator, and up to 20 in a metal. Where both functionals give a crystal no moments and a gap of over 0.15 eV, and r²SCAN shows that the coarser mesh displaces its structure, that is corrected in the same way.", "caveats": ["Holding 4f in the core can leave false steps in formation energy against La and Lu, which keep it in the valence. We haven't measured them in PBE0. A frozen 4f shell overstates the lanthanides' contraction. In our r²SCAN tests against measured cells, insulators' volumes were typically 2% too large with Pr or Nd and 1 to 2% too small with Dy to Tm, against 0.5% too large with Y, La or Lu.", "Our PAW files hold the 4f electrons of Nd in the core, as those of a trivalent ion, so its 4f moments and levels are left out unless a method treats that shell by name."]}, "notes": ["Nd is calculated as trivalent, with its 4f electrons held in the core, so their moment and levels are left out. Its PAW file is pslibrary's, regenerated by Quantum ESPRESSO 7.5's atomic code with an added f projector that was set by agreement with VASP.", "Holding 4f in the core can leave false steps in formation energy against La and Lu, which keep it in the valence. We haven't measured them in PBE0. A frozen 4f shell overstates the lanthanides' contraction. In our r²SCAN tests against measured cells, insulators' volumes were typically 2% too large with Pr or Nd and 1 to 2% too small with Dy to Tm, against 0.5% too large with Y, La or Lu."], "structure": {"cell": {"a": 4.253, "c": 14.641}, "sites": [["Nd", "4a", 0, 0, 0], ["Al", "4a", 0, 0, 0.4162], ["Ge", "4a", 0, 0, 0.5821]], "relaxed_in": "PBE0", "starting_structure": "a calculated one from the Materials Project", "before_relaxation": {"space_group": "I4_1md", "cell": {"a": 4.268, "c": 14.655}, "sites": [["Nd", "4a", 0, 0, 0], ["Al", "4a", 0, 0, 0.416], ["Ge", "4a", 0, 0, 0.5821]]}}, "values": {"volume_Å3_per_atom": 22.07, "density_g_per_cm3": 6.12, "formation_energy_eV_per_atom": -0.818, "band_gap_eV": 0.0, "magnetic_order_without_4f_moments": "none"}, "notes_on_the_results": {"notes": ["Relaxed NdAlGe: space group I4_1md, 6 atoms in the primitive cell, 22.07 Å³ per atom, 6.12 g/cm³", "Neighbours: Nd has 6 Al (2 at 3.23 and 4 at 3.25 Å) and 6 Ge (4 at 3.24 and 2 at 3.25 Å). Al has 3 Ge (1 at 2.43 and 2 at 2.46 Å) and 6 Nd (2 at 3.23 and 4 at 3.25 Å). Ge has 3 Al (1 at 2.43 and 2 at 2.46 Å) and 6 Nd (4 at 3.24 and 2 at 3.25 Å).", "Formation energy: −0.818 eV per atom, from double hcp Nd (space group P6_3/mmc), fcc Al (space group Fm-3m) and Ge (space group Fd-3m).", "Magnetism: no moments. Nd's 4f moment is left out, since its 4f electrons are held in the core. No lower state with moments came from a search in r²SCAN.", "r²SCAN had relaxed the crystal to 22.25 Å³ per atom.", "Band gap (PBE0): none, as the valence and conduction bands overlap, by at least 0.07 eV."]}, "run_times": {"this_calculation": ["Our DFT code, r²SCAN single point, 7 runs (6 atoms): from 5 s (147 k-points) to 11 s (800 k-points) on 4 vCPUs (AMD EPYC), summing to 57 s.", "Our DFT code, r²SCAN relaxation, 2 runs (6 atoms): 11 s (147 k-points, 5 steps) and 16 s (288 k-points, 4 steps) on 4 vCPUs (AMD EPYC).", "Our DFT code, PBE0 relaxation (6 atoms, 147 k-points, 4 steps): 4.2 min on 16 vCPUs (AMD EPYC).", "Our DFT code, r²SCAN single point with band energies, 3 runs (6 atoms, 400 k-points): from 10 s (bands at 33 k-points) to 14 s (bands at 172 k-points) on 4 vCPUs (AMD EPYC), summing to 35 s.", "Our DFT code, r²SCAN single point with band energies (6 atoms, 400 k-points, bands at 547 k-points): 34 s on 16 vCPUs (Intel Xeon).", "Our DFT code, PBE0 single point (6 atoms, 147 k-points): 39 s on 16 vCPUs (AMD EPYC).", "Our DFT code, PBE0 single point with band energies (6 atoms, 147 k-points, bands at 12 k-points): 2.1 min on 16 vCPUs (AMD EPYC).", "Together these used 2.1 vCPU-hours."]}}